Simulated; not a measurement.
{"formula": "C6H12N10O3", "space_group": "P-1", "property": "band gap", "method": {"name": "HSE06, without phonons or spin–orbit coupling, but for the values that name the coupling", "program": "dft", "known_error": "In our tests on crystals of molecules or rare-gas atoms, HSE06's gap was 2 to 4.6 eV narrower than our G₀W₀'s and 3.8 narrower than one measured band gap, though 0.3 above one edge of absorption."}, "caution": "The crystal's structure or ground state is in some doubt; see the notes after the results.", "values": {"band_gap_eV": 5.41, "gap_type": "direct", "valence_top_at": "Γ", "conduction_bottom_at": "Γ", "least_direct_gap_eV": 5.41, "band_gap_with_spin_orbit_eV": 5.41}, "structure": {"cell": {"a": 5.471, "b": 8.903, "c": 12.302, "alpha": 93.16, "beta": 77.69, "gamma": 75.37}, "sites": [["C", "2i", 0.0853, 0.281, 0.4278], ["C", "2i", 0.1028, 0.1193, 0.5642], ["C", "2i", 0.2025, 0.6459, 0.0813], ["C", "2i", 0.0812, 0.7509, 0.9077], ["C", "2i", 0.2758, 0.6816, 0.4306], ["C", "2i", 0.2524, 0.8641, 0.9006], ["H", "2i", -0.1081, 0.8121, 0.8947], ["H", "2i", 0.1186, 0.4183, 0.3004], ["H", "2i", 0.1377, 0.9785, 0.6886], ["H", "2i", 0.2341, 0.8431, 0.3107], ["H", "2i", 0.3022, 0.9241, 0.1286], ["H", "2i", 0.1725, 0.6525, 0.8426], ["H", "2i", 0.4026, 0.6501, 0.0621], ["H", "2i", 0.3851, 0.2572, 0.2918], ["H", "2i", 0.4446, -0.0022, 0.2042], ["H", "2i", 0.4146, 0.9472, 0.581], ["H", "2i", 0.3773, 0.4812, 0.5871], ["H", "2i", 0.402, 0.3678, 0.6992], ["O", "2i", 0.3031, 0.9465, 0.2073], ["O", "2i", 0.2986, 0.9178, 0.9863], ["O", "2i", 0.3334, 0.8917, 0.8013], ["N", "2i", 0.0771, 0.6004, 0.1719], ["N", "2i", 0.037, 0.6926, 0.0159], ["N", "2i", 0.1472, 0.8033, 0.3841], ["N", "2i", 0.1952, 0.3233, 0.9334], ["N", "2i", 0.1627, 0.6374, 0.5255], ["N", "2i", 0.1689, 0.3779, 0.8403], ["N", "2i", 0.2057, 0.3241, 0.3339], ["N", "2i", 0.2237, 0.1592, 0.4692], ["N", "2i", 0.2204, 1.0014, 0.6115], ["N", "2i", 0.4823, 0.3915, 0.6215]], "relaxed_in": "r²SCAN+rVV10", "starting_structure": "a measured one from the Crystallography Open Database"}, "ground_state": {"method": "r²SCAN+rVV10", "program": "dft", "energy_above_hull_meV_per_atom": 129, "band_gap_eV": 4.08, "magnetic_order": "none"}, "notes_on_the_results": {"notes": ["Spin–orbit coupling doesn't change the gap in r²SCAN on this structure, and so is taken not to change HSE06's.", "The remaining notes are on the crystal's structure and ground state.", "The crystal's relaxation moved far from the starting structure.", "Its cell's b ends 7% shorter than in the measured structure from which it began. The calculation leaves out thermal and zero-point expansion."]}, "run_times": {"this_property": ["HSE06 single point with band energies (62 atoms, 12 k-points, bands at 4 k-points): 58 s on 32 vCPUs (Intel Xeon).", "r²SCAN single point, 2 runs (62 atoms): 7 s (20 k-points) and 32 s (84 k-points) on 16 vCPUs (Intel Xeon).", "r²SCAN single point with band energies, 2 runs (62 atoms, 20 k-points): 24 s (bands at 39 k-points) and 40 s (bands at 81 k-points) on 16 vCPUs (Intel Xeon).", "r²SCAN+SOC single point with band energies (62 atoms, 20 k-points, with a search for the band edges over many further k-points): 53 s on 16 vCPUs (Intel Xeon).", "Together these used 73 vCPU-minutes.", "Of these, the runs added for a study of the band edges with spin–orbit coupling (methods run: r²SCAN, r²SCAN+SOC) used 42 vCPU-minutes.", "A calculation may also rest on runs that weren't added for it."]}}